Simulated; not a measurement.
{"formula": "LaSn2Bi3", "space_group": "Pmc2_1", "property": "relaxed structure and formation energy", "method": {"name": "r²SCAN+rVV10", "program": "dft"}, "notes": ["The values with spin–orbit coupling rest on a further run, with no atom moved. All the others leave it out.", "The hull is built from a list of measured and predicted phases of these elements, in the same method. Most of those were relaxed by a learned potential and then loosely by DFT, which in a few left the potential's cell as it was.", "Without spin–orbit coupling, which lowers free atoms of Tl, Pb, Bi and Po, the cohesive energy is too high.", "The states at the Fermi level are averaged over about 0.1 eV.", "A label such as Sn1 counts that element's sites, in the structure's order.", "The formation energy is relative to double hcp La, grey Sn and rhombohedral Bi.", "Our list of phases has no other structure of this formula, so none was compared."], "caution": "Some of these results are doubtful; see the notes after them.", "values": {"formation_energy_eV_per_atom": -0.358, "energy_above_hull_meV_per_atom": 85, "cohesive_energy_eV_per_atom": 3.49, "band_gap_eV": 0.0, "states_at_fermi_level_per_eV_per_atom": 0.23, "unenhanced_sommerfeld_coefficient_mJ_per_K2_per_mol_of_atoms": 0.53, "density_g_per_cm3": 8.55, "volume_Å3_per_atom": 32.46, "magnetic_order": "none", "formation_energy_with_spin_orbit_eV_per_atom": -0.358, "band_gap_with_spin_orbit_eV": 0.0, "states_at_fermi_level_with_spin_orbit_per_eV_per_atom": 0.33, "dimensions_of_bonding": 3, "is_polar": true, "nearest_neighbours_Å": {"Sn–Bi": 2.95, "La–Bi": 3.35}, "neighbours": {"La": "7 Bi at 3.35 to 3.43 Å and 2 Sn at 3.40 and 3.54 Å [1 more Sn at 4.04 Å]", "Sn1": "5 Bi (1 at 2.96, 2 at 3.11 and 2 at 3.75 Å) and 2 La at 3.40 and 3.54 Å [1 more La at 4.04 Å]", "Sn2": "4 Bi (2 at 2.95, 1 at 2.98 and 1 at 3.00 Å)", "Bi1": "3 Sn (2 at 2.95 and 1 at 2.96 Å) and 1 La at 3.43 Å", "Bi2": "2 Sn at 3.11 Å and 4 La (2 at 3.35 and 2 at 3.37 Å)", "Bi3": "4 Sn (1 at 2.98, 1 at 3.00 and 2 at 3.75 Å, the nearest two 83° apart) and 2 La at 3.36 Å"}, "shortest_distances_of_other_pairs_Å": {"Bi–Bi": 3.8, "Sn–Sn": 3.92}, "lowest_mixture_of_other_formulas": [{"formula": "LaBi2", "space_group": "C2/m", "share_of_atoms": 0.5, "formation_energy_eV_per_atom": -0.887, "structure_is_from": "our own calculations"}, {"formula": "Sn", "share_of_atoms": 0.333}, {"formula": "Bi", "share_of_atoms": 0.167}], "energy_above_that_mixture_meV_per_atom": 85}, "structure": {"cell": {"a": 4.457, "b": 11.848, "c": 7.376}, "sites": [["La", "2a", 0, 0.1285, 0], ["Sn", "2a", 0, 0.1689, 0.4559], ["Sn", "2b", 0.5, 0.44, 0.4922], ["Bi", "2a", 0, 0.3584, 0.7181], ["Bi", "2b", 0.5, 0.0508, 0.6803], ["Bi", "2b", 0.5, 0.3241, 0.1312]], "relaxed_in": "r²SCAN+rVV10", "before_relaxation": {"source": "a calculated one from the Alexandria database", "space_group": "Pmc2_1", "cell": {"a": 4.746, "b": 12.057, "c": 6.961}, "sites": [["La", "2a", 0, 0.1212, 0], ["Sn", "2a", 0, 0.1888, 0.4819], ["Sn", "2b", 0.5, 0.4593, 0.5553], ["Bi", "2a", 0, 0.3764, 0.7958], ["Bi", "2b", 0.5, 0.021, 0.719], ["Bi", "2b", 0.5, 0.2902, 0.2096]]}}, "notes_on_the_results": {"notes": ["DFT reaches this structure both by itself and after a learned potential has taken the relaxation's first steps. No distortion of lower symmetry was looked for, except any that an order of spins or orbitals brings, so the crystal may be unstable against one.", "The crystal's relaxation moved far from the starting structure.", "No lower state came from starting with parallel or opposed spins.", "It has no gap, as the valence and conduction bands overlap, by at least 0.51 eV.", "With spin–orbit coupling it has no gap, as the valence and conduction bands overlap by at least 0.42 eV. Without it there is none, as they overlap by at least 0.51 eV. The two overlaps come from different k-points, so a change in them needn't all be the coupling's."], "on_the_method": {"known_error": "On compounds with a large volume per atom in our tests, it missed measured formation enthalpies by 0.06 eV per atom and volumes by 1.7% on average. Its competing phases and elements may have used any of our builds. Put on one zero, their energies agreed within 0.13 meV per atom in nine of ten, but about one magnetic run in fifty ended in another state."}}, "run_times": {"relaxation_and_ground_state": ["The learned potential PET-MAD, first guess at the structure, which DFT may not use (12 atoms): 11 s on 4 vCPUs (AMD EPYC).", "r²SCAN+rVV10 single point, 4 runs (12 atoms): from 22 s (96 k-points, light settings) to 33 s (24 k-points, spin-polarised) on 4 vCPUs (Intel Xeon), summing to 1.9 min.", "r²SCAN+rVV10 single point, 8 runs: from 18 s (12 atoms, 96 k-points, spin-polarised, light settings) to 59 s (24 atoms, 48 k-points, spin-polarised, light settings) on 16 vCPUs (Intel Xeon), summing to 4.8 min.", "r²SCAN+rVV10 relaxation, 3 runs (12 atoms): from 24 s (40 k-points, 11 steps) to 75 s (96 k-points, 13 steps) on 16 vCPUs (Intel Xeon), summing to 2.2 min.", "r²SCAN+rVV10 single point with band energies, 4 runs (12 atoms, 126 k-points): from 19 s (bands at 7 k-points) to 73 s (bands at 126 k-points) on 16 vCPUs (Intel Xeon), summing to 2.7 min.", "r²SCAN+rVV10 single point with density of states (12 atoms, 72 k-points, 576-point k-mesh for the density of states): 33 s on 16 vCPUs (Intel Xeon).", "r²SCAN+rVV10+SOC single point with density of states (12 atoms, 72 k-points, 576-point k-mesh for the density of states): 1.8 min on 16 vCPUs (Intel Xeon).", "r²SCAN+rVV10+SOC single point with band energies (12 atoms, 72 k-points, bands at 14 k-points): 69 s on 16 vCPUs (Intel Xeon).", "Together these used 3.7 vCPU-hours."]}}